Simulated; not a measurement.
{"material": "amorphous SiO₂/largely crystalline HfO₂ with an oxide layer of 50% Ca and 50% Sc", "family": "dipole layers between amorphous silica and largely crystalline hafnia", "design": {"dopant": "Sc", "codopant": "Ca", "share": 50}, "added_cations_1e14_per_cm2": {"Ca": 3.63, "Sc": 3.63}, "method": "Learned potentials made this structure. NEP89 quenched the two films, and PET-MAD relaxed them, and then, with every mass set to 25 u, melted the middle of the stack at 5000 K, held it at 3200 K for 4.5 ps, cooled it to 1400 K in 9 ps and then to 100 K, and relaxed it. r²SCAN at 500 eV (PAW, Γ point, dipole correction) then relaxed it for up to 12 steps, towards 0.12 eV/Å. Atoms tagged 0 stayed where the potentials put them, and those tagged 2 moved as one body. The undoped stacks' and crystalline oxides' values were calculated beforehand in the DFT code, with the same PAW files. A threshold shift is the vacuum step of a blank, which is the same stack with a layer of HfO₂, less this stack's.", "check_against_measurements": "This method missed its check: for six elements, differences between mean shifts were 0.32 V off, where 0.25 was allowed and predicting no change gives 0.44. That supports a large change's direction, and not its size. The other quantities are unchecked. No measured shift was compared for Ca. Measured with Sc alone, in other stacks: −0.05 V for a whole film of its oxide, with fixed charge taken out (Adachi et al., ECS Transactions 11(4), 157, 2007).", "limits": "There is no silicon channel, gate metal or fixed charge, and the layer was put at the interface by hand. The potentials have no explicit long-range electrostatics. PET-MAD's energies favour large dipoles more than r²SCAN's do, so it probably exaggerates differences between layers. The slab's free faces can set its gap. The melt's height is fixed by an assumed volume for each oxide, which the added thickness mostly repeats.", "note": "This is one small glass. Its step scatters from glass to glass by 0.6 to 1.2 V, depending on the layer, so only the mean of many is a prediction. A state's shares are as the DFT code divides it among the atoms, and another division would give other shares.", "zero_of_the_shifts": "The blank only adds HfO₂ to HfO₂, which should shift nothing, yet its vacuum step lies 0.26 ± 0.05 V from that of the stack with no layer, for an unknown cause. So the zero of these shifts is unsure by about that much, and those from the blank were mostly more negative than the measured ones.", "threshold_shift_of_all_cells_V": {"mean": -0.496, "standard_error": 0.076, "cells": 128, "mean_from_the_stack_with_no_layer": -0.231}, "r2SCAN": {"vacuum_step_hafnia_less_silica_eV": -0.566, "slab_gap_eV": 4.28, "highest_filled_state_shares": {"O": 0.95, "Si": 0.0, "Hf": 0.05, "Sc": 0.0, "Ca": 0.0}, "lowest_empty_state_shares": {"O": 0.44, "Si": 0.0, "Hf": 0.54, "Sc": 0.01, "Ca": 0.01}, "threshold_shift_V": -0.201, "largest_force_left_eV_per_angstrom": 0.063, "dopants": {"Ca": {"effective_coordination_number": 4.85, "oxygen_bond_angstrom": 2.356, "share_of_its_oxygens_on_Si": 0.38, "share_of_its_oxygens_on_Hf": 0.57}, "Sc": {"effective_coordination_number": 4.7, "oxygen_bond_angstrom": 2.067, "share_of_its_oxygens_on_Si": 0.33, "share_of_its_oxygens_on_Hf": 0.67}}, "Si_O_Si_bridges": 44, "oxygens_on_one_Si": 8, "O_O_bonds": 0}, "structure_from_the_learned_potentials": {"cell_angstrom": [10.5, 10.5, 29.0], "elements": "O Si Si O O Si Si O O Si O O O O O O Si Si O O O O O Si O O O O O Si O O Si Si Si O O O O O Si O Si O O Si O Si O O O O O O Si Si Si O Si O Si O O O O O Si Si Si O O O O O Hf O O O O O Hf O Hf O Hf O O O O Hf O O O O O Hf O Hf Hf O Hf O O Hf Hf O O O O Hf O O Hf O O Hf Hf O Hf Hf O Hf Hf O O O Hf O O O O Hf O Hf O O Hf Hf O O O O O O O Sc O Ca O O Sc O Ca Ca O O O Sc O O Ca Sc", "tags": "100010010110110111110011000011111010011100101100100110011100101100100111222212212121221211222221122221211212112212211212111111212112211222111111111111111111111111", "positions_angstrom": [[0.844, 2.43, 10.7], [0.858, 0.258, 6.707], [0.683, 7.931, 6.36], [0.767, 7.976, 7.99], [6.479, 3.995, 14.046], [5.648, 7.048, 6.614], [1.409, 3.101, 6.772], [4.298, 6.824, 13.334], [6.904, 7.275, 5.562], [4.988, 1.5, 10.844], [10.439, 9.43, 12.293], [8.52, 2.298, 8.235], [5.419, 5.14, 11.855], [5.264, 0.014, 11.573], [2.857, 6.079, 8.079], [2.208, 0.295, 12.62], [3.305, 7.94, 14.029], [5.268, 3.92, 12.97], [9.417, 7.196, 11.241], [1.833, 9.081, 10.416], [10.346, 3.455, 6.514], [1.143, 9.414, 5.826], [5.209, 2.501, 12.105], [9.355, 8.824, 11.206], [4.306, 6.373, 5.958], [8.108, 4.556, 7.013], [7.948, 8.412, 7.646], [8.141, 2.042, 5.762], [7.866, 9.357, 11.659], [7.511, 2.508, 9.488], [9.706, 4.512, 11.127], [0.872, 6.061, 9.865], [4.692, 6.583, 11.753], [8.178, 8.204, 6.026], [6.297, 9.286, 11.176], [1.36, 10.481, 8.23], [1.685, 6.778, 5.832], [3.488, 1.766, 10.198], [6.349, 9.393, 9.597], [2.162, 8.213, 12.914], [8.206, 0.493, 6.315], [6.148, 6.028, 7.762], [9.901, 2.904, 11.301], [6.993, 0.261, 7.41], [9.814, 2.342, 12.822], [1.616, 9.474, 12.018], [1.627, 2.932, 8.36], [8.802, 3.104, 6.838], [9.881, 9.333, 9.748], [5.395, 8.51, 7.343], [6.852, 3.969, 9.264], [8.529, 2.256, 10.712], [3.496, 6.627, 10.646], [9.749, 0.4, 6.83], [2.838, 5.842, 6.485], [2.206, 2.778, 9.872], [9.79, 5.909, 10.309], [2.941, 3.675, 16.367], [6.639, 9.308, 8.079], [1.596, 1.596, 6.139], [0.064, 3.103, 14.059], [2.412, 4.269, 6.2], [5.712, 7.828, 11.525], [6.169, 1.629, 9.745], [9.667, 7.594, 5.836], [8.064, 9.692, 5.321], [2.479, 5.778, 9.662], [0.899, 9.18, 9.081], [7.376, 5.182, 8.331], [8.622, 5.901, 9.152], [3.866, 3.919, 13.752], [2.784, 4.264, 10.165], [4.521, 6.616, 21.868], [4.191, 8.366, 23.679], [3.042, 10.116, 23.253], [7.0, 4.866, 23.633], [8.187, 6.011, 16.23], [9.444, 8.369, 23.676], [7.042, 10.12, 21.673], [8.628, 0.897, 15.719], [0.378, 1.366, 22.146], [0.333, 1.468, 20.068], [5.635, 4.865, 22.154], [8.065, 1.512, 19.328], [3.045, 3.116, 23.25], [1.747, 4.872, 23.629], [0.498, 0.38, 17.03], [7.048, 6.61, 21.671], [0.314, 2.979, 17.714], [9.224, 1.224, 17.574], [4.518, 3.116, 21.86], [4.517, 10.119, 21.868], [9.769, 6.62, 21.863], [1.746, 1.366, 23.619], [9.443, 4.872, 23.679], [4.453, 1.519, 18.31], [0.247, 8.004, 20.074], [8.298, 6.616, 23.256], [5.633, 1.368, 22.158], [9.441, 1.362, 23.674], [8.296, 3.117, 23.261], [6.002, 1.103, 14.826], [1.793, 3.12, 21.667], [1.361, 3.066, 19.544], [5.841, 6.7, 19.238], [7.048, 3.117, 21.675], [3.66, 0.982, 16.352], [9.769, 3.12, 21.871], [2.076, 5.627, 17.816], [9.46, 4.672, 16.842], [9.763, 10.116, 21.858], [7.002, 8.366, 23.625], [1.092, 7.194, 16.542], [1.793, 10.113, 21.666], [1.797, 6.616, 21.666], [7.105, 3.286, 19.198], [9.263, 6.474, 19.69], [4.187, 1.371, 23.679], [1.86, 1.836, 16.639], [3.045, 6.615, 23.254], [3.311, 3.519, 19.299], [3.88, 4.743, 17.877], [1.917, 6.738, 19.463], [5.742, 8.571, 20.029], [0.58, 5.036, 20.033], [1.953, 8.216, 18.08], [0.384, 4.87, 22.152], [4.076, 9.218, 14.594], [1.75, 8.368, 23.623], [8.572, 4.684, 19.042], [7.755, 7.409, 18.834], [8.296, 10.116, 23.255], [6.999, 1.37, 23.634], [6.955, 10.203, 19.445], [3.846, 6.416, 19.398], [4.189, 4.862, 23.674], [0.382, 8.37, 22.148], [5.631, 8.368, 22.154], [10.12, 6.575, 17.912], [5.623, 1.341, 19.988], [5.953, 4.848, 20.004], [5.7, 10.447, 17.848], [9.344, 3.531, 15.046], [1.006, 1.953, 14.797], [2.461, 1.351, 18.622], [8.455, 8.015, 16.852], [2.654, 6.964, 15.177], [1.144, 10.029, 19.211], [0.569, 5.37, 15.795], [8.516, 9.843, 18.147], [5.572, 9.984, 15.825], [5.42, 6.031, 17.373], [3.828, 1.209, 13.888], [10.281, 10.345, 14.649], [10.188, 8.379, 15.794], [8.035, 3.017, 17.193], [1.043, 4.204, 13.459], [2.346, 4.83, 14.751], [6.834, 8.439, 15.8], [5.487, 3.147, 17.845], [6.275, 6.242, 15.255], [7.406, 2.459, 15.219]]}, "structure_after_r2SCAN": {"cell_angstrom": [10.5, 10.5, 29.0], "elements": "O Si Si O O Si Si O O Si O O O O O O Si Si O O O O O Si O O O O O Si O O Si Si Si O O O O O Si O Si O O Si O Si O O O O O O Si Si Si O Si O Si O O O O O Si Si Si O O O O O Hf O O O O O Hf O Hf O Hf O O O O Hf O O O O O Hf O Hf Hf O Hf O O Hf Hf O O O O Hf O O Hf O O Hf Hf O Hf Hf O Hf Hf O O O Hf O O O O Hf O Hf O O Hf Hf O O O O O O O Sc O Ca O O Sc O Ca Ca O O O Sc O O Ca Sc", "tags": "100010010110110111110011000011111010011100101100100110011100101100100111222212212121221211222221122221211212112212211212111111212112211222111111111111111111111111", "positions_angstrom": [[0.794, 2.445, 10.696], [0.858, 0.258, 6.707], [0.683, 7.931, 6.36], [0.767, 7.976, 7.99], [6.24, 4.086, 14.062], [5.648, 7.048, 6.614], [1.409, 3.101, 6.772], [4.171, 6.895, 13.325], [6.904, 7.275, 5.562], [4.943, 1.523, 10.84], [10.366, 9.484, 12.265], [8.52, 2.298, 8.235], [5.282, 5.19, 11.831], [5.24, 0.04, 11.55], [2.857, 6.079, 8.079], [2.136, 0.359, 12.568], [3.145, 7.976, 14.039], [5.087, 3.971, 12.933], [9.403, 7.204, 11.236], [1.8, 9.098, 10.426], [10.346, 3.455, 6.514], [1.143, 9.414, 5.826], [5.145, 2.547, 12.08], [9.318, 8.832, 11.18], [4.306, 6.373, 5.958], [8.108, 4.556, 7.013], [7.948, 8.412, 7.646], [8.141, 2.042, 5.762], [7.822, 9.341, 11.641], [7.474, 2.492, 9.468], [9.626, 4.5, 11.067], [0.824, 6.054, 9.829], [4.585, 6.642, 11.751], [8.178, 8.204, 6.026], [6.251, 9.301, 11.168], [1.36, 10.481, 8.23], [1.685, 6.778, 5.832], [3.443, 1.779, 10.192], [6.335, 9.391, 9.589], [2.03, 8.255, 12.909], [8.206, 0.493, 6.315], [6.148, 6.028, 7.762], [9.834, 2.899, 11.272], [6.993, 0.261, 7.41], [9.666, 2.343, 12.785], [1.538, 9.526, 12.011], [1.627, 2.932, 8.36], [8.802, 3.104, 6.838], [9.861, 9.328, 9.721], [5.395, 8.51, 7.343], [6.852, 3.969, 9.264], [8.486, 2.209, 10.68], [3.399, 6.682, 10.637], [9.749, 0.4, 6.83], [2.838, 5.842, 6.485], [2.166, 2.791, 9.884], [9.752, 5.917, 10.296], [2.695, 3.753, 16.298], [6.639, 9.308, 8.079], [1.596, 1.596, 6.139], [-0.157, 3.148, 14.026], [2.412, 4.269, 6.2], [5.635, 7.856, 11.517], [6.112, 1.644, 9.718], [9.667, 7.594, 5.836], [8.064, 9.692, 5.321], [2.432, 5.788, 9.654], [0.899, 9.18, 9.081], [7.376, 5.182, 8.331], [8.596, 5.938, 9.132], [3.639, 3.938, 13.63], [2.737, 4.281, 10.175], [4.221, 6.703, 21.804], [3.891, 8.452, 23.615], [2.742, 10.203, 23.189], [6.7, 4.953, 23.569], [7.95, 6.075, 16.164], [9.144, 8.456, 23.612], [6.742, 10.206, 21.609], [8.363, 0.959, 15.686], [0.079, 1.453, 22.082], [0.03, 1.552, 19.99], [5.335, 4.952, 22.09], [7.772, 1.594, 19.277], [2.745, 3.202, 23.186], [1.448, 4.958, 23.565], [0.225, 0.452, 16.98], [6.748, 6.697, 21.607], [0.049, 3.064, 17.658], [8.952, 1.294, 17.544], [4.218, 3.203, 21.796], [4.217, 10.206, 21.804], [9.47, 6.706, 21.799], [1.446, 1.453, 23.555], [9.143, 4.958, 23.615], [4.165, 1.617, 18.27], [-0.036, 8.082, 20.007], [7.998, 6.703, 23.192], [5.333, 1.455, 22.094], [9.141, 1.449, 23.61], [7.997, 3.204, 23.197], [5.737, 1.211, 14.81], [1.493, 3.207, 21.603], [1.085, 3.139, 19.495], [5.567, 6.788, 19.176], [6.749, 3.203, 21.611], [3.387, 1.071, 16.324], [9.469, 3.207, 21.807], [1.786, 5.658, 17.791], [9.22, 4.743, 16.782], [9.463, 10.203, 21.794], [6.702, 8.453, 23.561], [0.853, 7.24, 16.49], [1.493, 10.2, 21.602], [1.497, 6.702, 21.602], [6.826, 3.37, 19.135], [9.002, 6.536, 19.626], [3.888, 1.457, 23.615], [1.591, 1.91, 16.619], [2.745, 6.702, 23.19], [3.055, 3.546, 19.213], [3.622, 4.82, 17.835], [1.648, 6.801, 19.414], [5.454, 8.655, 19.955], [0.292, 5.111, 19.974], [1.698, 8.27, 18.023], [0.084, 4.957, 22.088], [3.871, 9.262, 14.621], [1.45, 8.455, 23.559], [8.304, 4.749, 18.987], [7.49, 7.459, 18.773], [7.996, 10.202, 23.191], [6.699, 1.457, 23.57], [6.668, 10.293, 19.396], [3.573, 6.46, 19.343], [3.89, 4.949, 23.61], [0.083, 8.456, 22.084], [5.331, 8.454, 22.09], [9.858, 6.645, 17.841], [5.332, 1.43, 19.936], [5.664, 4.927, 19.924], [5.433, 10.551, 17.801], [9.112, 3.579, 14.99], [0.788, 2.008, 14.763], [2.168, 1.414, 18.59], [8.224, 8.078, 16.822], [2.469, 6.99, 15.16], [0.853, 10.088, 19.148], [0.342, 5.427, 15.723], [8.248, 9.914, 18.118], [5.353, 10.067, 15.804], [5.153, 6.112, 17.31], [3.589, 1.382, 13.919], [10.028, 10.407, 14.643], [9.962, 8.438, 15.746], [7.777, 3.091, 17.146], [0.807, 4.253, 13.406], [2.119, 4.88, 14.686], [6.606, 8.522, 15.778], [5.222, 3.223, 17.775], [6.041, 6.334, 15.212], [7.153, 2.538, 15.201]]}, "run_times": ["melt and quench of 2 cells with the learned potential PET-MAD, 64 runs (162 atoms): 2,606 to 8,072 s each on 4 vCPUs (AMD EPYC, Intel Xeon).", "r²SCAN relaxation, 128 runs (162 atoms): 84 to 991 s each on 16 vCPUs (AMD EPYC, Intel Xeon).", "HSE06 single point, 4 runs (162 atoms): 425 to 813 s each on 16 vCPUs (AMD EPYC, Intel Xeon)."]}